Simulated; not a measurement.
{"formula": "Na2OsBr6", "space_group": "P2_1/c", "property": "electric field gradients and quadrupole couplings", "method": {"name": "r²SCAN+rVV10", "program": "dft", "known_error": "These runs use the DFT code's usual PAW data, as the ground state did."}, "notes": ["The gradients are for atoms at rest. Vzz is the tensor's principal value of largest size. A coupling is the size of eQVzz/h, for the isotope's tabulated quadrupole moment Q (Stone, IAEA, INDC(NDS)-0833, 2021). A site's number counts its element's sites in the structure's order.", "Spin–orbit coupling is left out, which can move the gradients at and beside Os. In our tests it moved some heavy elements' by next to nothing, and Bi's in Bi₂Se₃ by over half.", "We haven't compared a gradient at Os with measurement, so the known error doesn't cover it.", "The gradients are those of the magnetic state, whose order, uneven filling of the orbitals or slight distortion can give a site a gradient or an asymmetry that the structure's symmetry forbids. Where it makes a site's atoms differ, the largest is given. An NQR line leaves out the hyperfine field of that order, which would split it.", "The gradient at Os depends on how its open d shell is filled, which spin–orbit coupling, left out here, can change. In our tests on four salts of Fe with nearly degenerate d orbitals, the splittings were mostly 1.6 to 3 times too large.", "The remaining notes are on the crystal's structure and ground state.", "Without a U, the gap in r²SCAN+rVV10 of a compound with moments on an open d shell can be several times too narrow.", "The magnetic orders were compared without spin–orbit coupling, which is strong on Os, and can change which is lowest.", "r²SCAN+rVV10 can choose the wrong magnetic order, or give one to a crystal that really has none."], "caution": "The crystal's structure or ground state is in some doubt; see the notes after the results.", "values": {"sites": {"Na": {"Vzz_1e21_V_per_m2": 0.45, "asymmetry": 0.55, "isotope": "23Na", "quadrupole_coupling_size_MHz": 1.13, "highest_NQR_line_MHz": 0.593}, "Os": {"Vzz_1e21_V_per_m2": 34.2, "asymmetry": 0.16, "Vzz_axis": "at 16° to its shortest bond (to Br)", "isotope": "189Os", "quadrupole_coupling_size_MHz": 712, "highest_NQR_line_MHz": 357}, "Br1": {"Vzz_1e21_V_per_m2": 36.3, "asymmetry": 0.05, "isotope": "79Br", "quadrupole_coupling_size_MHz": 271, "highest_NQR_line_MHz": 136}, "Br2": {"Vzz_1e21_V_per_m2": 35.8, "asymmetry": 0.11, "isotope": "79Br", "quadrupole_coupling_size_MHz": 267, "highest_NQR_line_MHz": 134}, "Br3": {"Vzz_1e21_V_per_m2": 35.9, "asymmetry": 0.17, "isotope": "79Br", "quadrupole_coupling_size_MHz": 268, "highest_NQR_line_MHz": 134}}}, "structure": {"cell": {"a": 6.8, "b": 7.118, "c": 11.806, "beta": 122.62}, "sites": [["Na", "4e", 0.3045, 0.1004, 0.7681], ["Os", "2a", 0, 0, 0], ["Br", "4e", 0.1163, 0.0207, 0.2399], ["Br", "4e", 0.2227, 0.7039, 0.0506], ["Br", "4e", 0.3551, 0.1879, 0.0571]], "relaxed_in": "r²SCAN+rVV10", "starting_structure": "a calculated one from the Alexandria database"}, "ground_state": {"method": "r²SCAN+rVV10", "program": "dft", "energy_above_hull_meV_per_atom": 7, "magnetic_order": "antiferromagnetic"}, "notes_on_the_results": {"notes": ["By Löwdin's projections in the DFT code, Os's d orbitals hold 6.52 electrons, and dxy + dx²−y² − (dxz + dyz)/2 − dz² is +0.60, with z along the axis of Vzz. These counts move charge from anions to cations, so they compare only between sites with like neighbours, and to about 0.03 electron. A positive imbalance makes Vzz more positive, but uneven p orbitals, which aren't counted, often outweigh it.", "The remaining notes are on the crystal's structure and ground state.", "By the formula's charges, its Os has four 5d electrons, and in an octahedron spin–orbit coupling usually leaves such an ion with no moment (J = 0). So the real crystal may well have no moments on Os, and no order of them. In our tests K₂OsBr₆ and Ba₂YIrO₆ kept their moments even with the coupling, though both are really non-magnetic (Warzanowski et al., doi:10.1103/PhysRevB.108.125120, 2023; and Hammerath et al., arXiv:1707.06027, 2017)."]}, "run_times": {"this_property": ["r²SCAN+rVV10 single point with electric field gradients (36 atoms, 48 k-points, spin-polarised): 2.6 min on 16 vCPUs (Intel Xeon).", "r²SCAN+rVV10 single point (36 atoms, 48 k-points, spin-polarised): 6.4 min on 16 vCPUs (Intel Xeon).", "Together these used 2.4 vCPU-hours."]}}